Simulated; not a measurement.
{"formula": "La2PtAl3", "space_group": "R-3m", "property": "plasma frequency and Fermi velocity", "method": {"name": "r²SCAN", "program": "The DFT code and BoltzTraP2 26.3.1", "known_error": "In our tests on 28 metals, its plasma frequencies missed the measured ones by 13% in the median and were mostly too high, most of all in the magnets Fe and FeSn, at 1.7 and 2.6 times the measured."}, "notes": ["BoltzTraP2 interpolated the bands from 489 irreducible k-points. The sums over the Fermi surface are at 300 K, without spin–orbit coupling. The plasma frequency is Drude's, unscreened. All electrons are taken to have one mean free path λ, which isn't calculated. Correlations that make electrons heavier are left out."], "values": {"plasma_frequency_eV": 4.13, "rms_fermi_velocity_1e5_m_per_s": 5.45, "resistivity_times_mean_free_path_1e-16_ohm_m2": 16.8, "lowest_plasma_frequency_eV": 3.96, "highest_plasma_frequency_eV": 4.44, "resistivity_times_mean_free_path_along_best_axis_1e-16_ohm_m2": 14.7, "resistivity_times_mean_free_path_along_worst_axis_1e-16_ohm_m2": 18.1}, "structure": {"cell": {"a": 5.675, "c": 13.664}, "sites": [["La", "6c", 0, 0, 0.3752], ["Pt", "3a", 0, 0, 0], ["Al", "9d", 0.5, 0, 0.5]], "relaxed_in": "r²SCAN", "starting_structure": "a calculated one from the Alexandria database"}, "ground_state": {"method": "r²SCAN", "program": "dft", "energy_above_hull_meV_per_atom": 50, "magnetic_order": "none"}, "notes_on_the_results": {"notes": ["The plasma frequency is 3.96 eV in the ab plane and 4.44 along c, with a root mean square of 4.13. On their own k-mesh, these sums have 0.46 states per eV and atom at the Fermi level.", "The resistivity times λ is 18.1 × 10⁻¹⁶ Ω m² in the ab plane and 14.7 along c, with a harmonic mean of 16.8.", "The remaining notes are on the crystal's structure and ground state.", "Another structure of this formula, one from Alexandria in space group P6_3/mmc, lies 18 meV per atom below the crystal."]}, "run_times": {"this_property": ["r²SCAN single point with band energies, 2 runs (6 atoms, 7×7×7 k-mesh): 15 s (bands at 77 k-points) and 19 s (bands at 189 k-points) on 4 vCPUs (Intel Xeon).", "r²SCAN single point with band energies, 3 runs (6 atoms, 7×7×7 k-mesh): from 8 s to 11 s (both of those: bands at 320 k-points) on 16 vCPUs, summing to 30 s.", "BoltzTraP2, band interpolation and Boltzmann transport, 3 runs (6 atoms, 5 bands): from 5 s (189 irreducible k-points) to 6 s (489 irreducible k-points) on 4 vCPUs (AMD EPYC), summing to 17 s.", "Together these used 11 vCPU-minutes."]}}